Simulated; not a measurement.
{"formula": "Ra2HfSe2S2", "space_group": "I4/mmm", "property": "refractive index and optical absorption", "method": {"name": "r²SCAN+rVV10 by independent particles, moved to HSE06's gap, without excitons, local fields, phonons or spin–orbit coupling", "program": "dft", "known_error": "In our tests on 54 crystals with direct gaps over 1.2 eV, it missed the refractive index measured below the gap by 3% on average, while Abbe numbers were about a quarter too high, and absorption near the edge was often only half the measured."}, "notes": ["The onsets share the error of HSE06's gap. In our tests on 150 semiconductors to which it gave 1 to 4 eV, HSE06 missed the measured gap by 0.3 eV on average, and was up to about 1 eV too narrow in ionic ones.", "The remaining notes are on the crystal's structure and ground state.", "Nearly all the compounds of Ra from which the hull is built are copies of like elements' compounds, so a missing competing phase is likelier than usual.", "With spin–orbit coupling a gap in r²SCAN+rVV10 is usually too narrow, so it needn't be nearer the real one than the gap without."], "caution": "Some of these results are doubtful; see the notes after them.", "structure": {"cell": {"a": 4.986, "c": 16.723}, "sites": [["Ra", "4e", 0, 0, 0.3606], ["Hf", "2a", 0, 0, 0], ["Se", "4e", 0, 0, 0.1614], ["S", "4c", 0, 0.5, 0]], "relaxed_in": "r²SCAN+rVV10", "starting_structure": "a guess, made by putting other elements into another crystal's structure, with its cell estimated from like compounds, by learned potentials and a fit to DFT's volumes"}, "values": {"refractive_index_at_long_wavelengths": 2.54, "electronic_permittivity": 6.43, "refractive_index_at_589_nm": 2.81, "refractive_index_at_589_nm_by_polarisation": {"across c": 2.81, "along c": 2.8}, "birefringence_at_long_wavelengths": 0.011, "birefringence_at_589_nm": 0.009, "abbe_number": null, "onset_of_direct_absorption_at_1_per_μm_eV": 2.41, "onset_above_band_gap_eV": 0.92, "onset_of_direct_absorption_at_10_per_μm_eV": 2.7, "direct_absorption_at_589_nm_per_μm": 0.56, "efficiency_of_an_ideal_solar_cell_0.5_μm_thick_by_direct_absorption_percent": 16.0}, "ground_state": {"method": "r²SCAN+rVV10", "program": "dft", "energy_above_hull_meV_per_atom": 0, "magnetic_order": "none"}, "notes_on_the_results": {"notes": ["Every transition is moved up by 0.44 eV, which makes the least direct gap 1.49 eV, as in HSE06. That is also its band gap.", "The transition across r²SCAN+rVV10's least direct gap, at Γ, is forbidden or nearly so: its Kane energy 2|p|²/m is under 0.01 eV. The first transition at that point whose mean Kane energy is 1 eV or more lies 1.08 eV higher.", "Direct absorption that is under 1 per μm, but can still matter in a thick piece, begins at the least direct gap of 1.49 eV.", "Some polarisation reaches 1 per μm at 1.75 eV, but from 1.99 to 2.39 eV none does, and only at 2.52 eV do they all. By axis, it is first reached at 1.75 eV across c and 2.52 eV along c. In between, the strongest absorption falls back to 0.61 per μm, at 2.35 eV.", "Up to 8 eV, the mean ε₂, smoothed by 0.1 eV, has peaks of 8.4 at 3.6 eV and 7.7 at 7.1 eV.", "Light of 589 nm lies above the direct gap, so the index there is the real part of a complex one, which we haven't tested and which can change fast with the wavelength. The mean index rises by 0.4397 from 656 to 486 nm, for an Abbe number of 4.1, which doesn't count, since the crystal absorbs at or near those wavelengths.", "Sunlight (AM1.5G) offers 29.2 mA/cm² above the band gap of 1.49 eV, of which a film 500 nm thick on a mirror, with no reflection at its front, absorbs 14.7. With only the radiative loss of a perfect absorber with that gap, a film's efficiency would be 16.0%.", "Spin–orbit coupling, which is left out, narrows the least direct gap by 0.15 eV, and may move the onsets by as much.", "A weaker band lies below the main absorption, and the onset at 1 per μm may be either's.", "The remaining notes are on the crystal's structure and ground state.", "At its size, the gap in r²SCAN+rVV10 is typically 20 to 40% too narrow, by our tests, and can be under half the real one."]}, "run_times": {"this_property": ["HSE06 single point with band energies (7 atoms, 64 k-points, bands at 3 k-points): 22 s on 16 vCPUs (Intel Xeon).", "r²SCAN+rVV10 single point with independent-particle optics, 2 runs (7 atoms, 100 k-points): 22 s (1 k-point for the optics, 27 empty bands) and 2.0 min (53 empty bands, k·p interpolation between the k-points) on 4 vCPUs (AMD EPYC).", "Together these used 15 vCPU-minutes."]}}